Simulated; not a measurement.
{"formula": "RbAgTiCl6", "space_group": "P312", "property": "band gap", "method": {"name": "HSE06, without phonons or spin–orbit coupling, but for the values that name the coupling", "program": "dft", "known_error": "In our tests on nine compounds of Cu with an early transition metal, HSE06 was usually too wide, by 0.3 eV on average, and in two such oxides of Ag it was within 0.25."}, "notes": ["HSE06's band edges were sought on its k-mesh, at points where the ground state's bands lie at or near their edges, and where its own levels pointed to a narrower gap. So a place that symmetry doesn't fix is usually taken from those bands, and is only rough.", "Coordinates of k are in the reciprocal axes of the conventional cell."], "values": {"band_gap_eV": 2.5, "gap_type": "indirect", "valence_top_at": "near k = (0, 0, 0.33)", "conduction_bottom_at": "Γ", "least_direct_gap_eV": 2.53, "least_direct_gap_at": "near k = (0, 0, 0.08)", "band_gap_with_spin_orbit_eV": 2.46}, "structure": {"cell": {"a": 6.76, "c": 6.693}, "sites": [["Rb", "1a", 0, 0, 0], ["Ag", "1d", "1/3", "2/3", 0.5], ["Ti", "1f", "2/3", "1/3", 0.5], ["Cl", "6l", 0.3953, 0.0405, 0.7053]], "relaxed_in": "r²SCAN+rVV10", "starting_structure": "a calculated one from the Alexandria database"}, "ground_state": {"method": "r²SCAN+rVV10", "program": "dft", "energy_above_hull_meV_per_atom": 68, "band_gap_eV": 1.36, "magnetic_order": "none"}, "notes_on_the_results": {"notes": ["The gap with spin–orbit coupling is HSE06's, less the 0.04 eV that the coupling takes from the gap in r²SCAN on this structure.", "The remaining notes are on the crystal's structure and ground state.", "The crystal's relaxation began in space group C2 with 9 atoms in the primitive cell, and ended within 0.03 Å of the higher symmetry of space group P312."]}, "run_times": {"this_property": ["HSE06 single point with band energies (9 atoms, 4×4×4 k-mesh, bands at 4 k-points): 45 s on 16 vCPUs (Intel Xeon).", "r²SCAN single point, 2 runs (9 atoms): 17 s (32 k-points) and 41 s (144 k-points) on 4 vCPUs (Intel Xeon).", "r²SCAN single point with band energies, 3 runs (9 atoms, 32 k-points): from 14 s (bands at 11 k-points) to 35 s (bands at 79 k-points) on 4 vCPUs (Intel Xeon), summing to 73 s.", "r²SCAN+SOC single point with band energies (9 atoms, 32 k-points, with a search for the band edges over many further k-points): 46 s on 16 vCPUs (Intel Xeon).", "Together these used 33 vCPU-minutes.", "Of these, the runs added for a study of the band edges with spin–orbit coupling (methods run: r²SCAN, r²SCAN+SOC) used 21 vCPU-minutes.", "A calculation may also rest on runs that weren't added for it."]}}